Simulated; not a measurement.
{"formula": "Sr2La3CuFe4O15", "space_group": "R-3m", "property": "Bader charges", "method": {"name": "r²SCAN+U (U = 3 eV on Cu and 2.5 eV on Fe), with Bader's analysis of the density", "program": "our DFT code", "known_error": "In our tests on over 100 crystals, our DFT code's and VASP's mean charges of an element differed by 0.01 e in the median, and by about 0.3 e at most, in perchlorates, where our DFT code's match a calculation with all the electrons."}, "notes": ["A Bader charge is not an oxidation state: in a salt it's usually smaller, and in an alloy it also counts how the atoms share the space.", "Our own script averages the atoms' charges, and gives any maximum of the density on a bond between two like atoms of a non-metal or metalloid to those atoms.", "Electrons between the atoms, as in an electride, count as an atom's unless the density has a maximum there.", "The remaining notes are on the crystal's structure and ground state.", "r²SCAN+U can choose the wrong magnetic order, or give one to a crystal that really has none."], "caution": "The crystal's structure or ground state is in some doubt; see the notes after the results.", "structure": {"cell": {"a": 5.486, "c": 33.545}, "sites": [["Sr", "6c", 0, 0, 0.4011], ["La", "3a", 0, 0, 0], ["La", "6c", 0, 0, 0.1986], ["Cu", "3b", 0, 0, 0.5], ["Fe", "6c", 0, 0, 0.1002], ["Fe", "6c", 0, 0, 0.2999], ["O", "9e", 0.5, 0, 0], ["O", "18h", 0.162, 0.838, 0.1341], ["O", "18h", 0.1668, 0.8332, 0.9341]], "relaxed_in": "r²SCAN+U (U = 3 eV on Cu and 2.5 eV on Fe)", "starting_structure": "a calculated one from the Materials Project"}, "values": {"mean_charges_e": {"Sr": 1.63, "La": 2.19, "Cu": 1.36, "Fe": 1.95, "O": -1.26}, "mean_basin_volumes_Å3": {"Sr": 15.3, "La": 17.6, "Cu": 7.2, "Fe": 6.6, "O": 11.6}}, "ground_state": {"method": "r²SCAN+U", "program": "our DFT code", "energy_above_hull_meV_per_atom": 17, "magnetic_order": "ferrimagnetic"}, "notes_on_the_results": {"notes": ["The remaining notes are on the crystal's structure and ground state.", "The Fe ions lie on a symmetry axis and, by a rough count from the net moment, may have their d level partly filled, and no run started from a Jahn–Teller distortion that alternates from ion to ion. So r²SCAN+U could have missed a gap that needs such a distortion, or an order of the orbitals or charges.", "The crystal comes out as a metal with its U, which suits insulators: a U favours moments, and an order of charges or orbitals that would open a gap can be missed."]}, "run_times": {"this_property": ["Our DFT code, r²SCAN+U single point with Bader charges (25 atoms, 392 k-points, spin-polarised): 73 s on 16 vCPUs (AMD EPYC)."]}}